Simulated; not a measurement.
{"material": "amorphous SiO₂/largely crystalline HfO₂ with an oxide layer of 50% Ca and 50% Sm", "family": "dipole layers between amorphous silica and largely crystalline hafnia", "design": {"dopant": "Sm", "codopant": "Ca", "share": 50}, "added_cations_1e14_per_cm2": {"Ca": 3.63, "Sm": 3.63}, "method": "Learned potentials made this structure. NEP89 quenched the two films, and PET-MAD relaxed them, and then, with every mass set to 25 u, melted the middle of the stack at 5000 K, held it at 3200 K for 4.5 ps, cooled it to 1400 K in 9 ps and then to 100 K, and relaxed it. r²SCAN in our DFT code at 500 eV (PAW, Γ point, dipole correction) then relaxed it for up to 12 steps, towards 0.12 eV/Å. Atoms tagged 0 stayed where the potentials put them, and those tagged 2 moved as one body. The undoped stacks' and crystalline oxides' values were calculated beforehand in our DFT code, with the same PAW files. A threshold shift is the vacuum step of a blank, which is the same stack with a layer of HfO₂, less this stack's. The learned potential is poor for open 4f shells, so it melted Y in place of Sm, and only the DFT relaxation tells the two apart. There Sm is trivalent, with its 4f electrons held in the core, so their levels are left out of the gap.", "check_against_measurements": "This method missed its check: for six elements, differences between mean shifts were 0.32 V off, where 0.25 was allowed and predicting no change gives 0.44. That supports a large change's direction, and not its size. The other quantities are unchecked. No measured shift was compared for Ca. No measured shift was compared for Sm.", "limits": "There is no silicon channel, gate metal or fixed charge, and the layer was put at the interface by hand. The potentials have no explicit long-range electrostatics. PET-MAD's energies favour large dipoles more than r²SCAN's do, so it probably exaggerates differences between layers. The slab's free faces can set its gap. The melt's height is fixed by an assumed volume for each oxide, which the added thickness mostly repeats.", "note": "This is one small glass. Its step scatters from glass to glass by 0.6 to 1.2 V, depending on the layer, so only the mean of many is a prediction. A state's shares are as our DFT code divides it among the atoms, and another division would give other shares.", "caution": "Some of these results are doubtful; see the notes after them.", "zero_of_the_shifts": "The blank only adds HfO₂ to HfO₂, which should shift nothing, yet its vacuum step lies 0.26 ± 0.05 V from that of the stack with no layer, for an unknown cause. So the zero of these shifts is unsure by about that much, and those from the blank were mostly more negative than the measured ones.", "threshold_shift_of_all_cells_V": {"mean": -0.645, "standard_error": 0.078, "cells": 128, "mean_from_the_stack_with_no_layer": -0.38}, "r2SCAN": {"vacuum_step_hafnia_less_silica_eV": 0.368, "slab_gap_eV": 3.47, "highest_filled_state_shares": {"O": 0.95, "Si": 0.0, "Hf": 0.05, "Ca": 0.0, "Sm": 0.0}, "lowest_empty_state_shares": {"O": 0.67, "Si": 0.18, "Hf": 0.05, "Ca": 0.07, "Sm": 0.03}, "threshold_shift_V": -2.367, "largest_force_left_eV_per_angstrom": 0.094, "dopants": {"Ca": {"effective_coordination_number": 4.62, "oxygen_bond_angstrom": 2.347, "share_of_its_oxygens_on_Si": 0.45, "share_of_its_oxygens_on_Hf": 0.85}, "Sm": {"effective_coordination_number": 5.46, "oxygen_bond_angstrom": 2.323, "share_of_its_oxygens_on_Si": 0.53, "share_of_its_oxygens_on_Hf": 0.74}}, "Si_O_Si_bridges": 39, "oxygens_on_one_Si": 18, "O_O_bonds": 0}, "HSE06_on_that_structure": {"vacuum_step_hafnia_less_silica_eV": 0.353, "slab_gap_eV": 4.446}, "structure_from_the_learned_potentials": {"cell_angstrom": [10.5, 10.5, 29.0], "elements": "O O O O Si O O Si O O O Si O O Si O O Si O O O O O O O O O O Si O Si O Si O O Si O Si O O O O Si O Si O O Si O O Si Si Si O O Si O O O O O Si Si O Si Si O Si Si Si O O O O O O O O O O O Hf Hf O Hf Hf O O O O O O O O O O O O O Hf O Hf O Hf O O O Hf O O O O Hf O O O O O Hf O Hf O Hf Hf Hf Hf Hf Hf Hf Hf O O O Hf Hf O O Hf O O O Hf O Hf O Ca O Sm O Sm O Ca Ca O O O Sm O O Ca Sm O", "tags": "101111010100111100110011010010011000100010010101010101110000000101001001112111112221212111222121222222121211122211112212112111112122122222221112111111111111111111", "positions_angstrom": [[1.022, 1.922, 9.916], [8.316, 8.392, 5.466], [3.346, 2.044, 12.614], [3.516, 9.428, 10.239], [4.78, 1.893, 11.867], [9.051, 1.625, 13.541], [6.318, 6.711, 5.288], [10.205, 2.758, 13.686], [1.421, 1.264, 5.542], [5.749, 8.185, 13.432], [6.534, 1.057, 5.966], [5.37, 5.598, 5.979], [6.119, 9.368, 10.044], [4.418, 5.308, 9.713], [9.142, 0.441, 12.403], [9.177, 1.237, 10.967], [9.181, 1.003, 5.608], [1.27, 0.757, 8.838], [7.338, 3.721, 16.361], [5.397, 3.41, 11.427], [0.269, 9.429, 5.742], [5.67, 9.144, 5.774], [9.244, 7.486, 12.185], [2.97, 7.419, 8.9], [2.613, 5.385, 7.582], [10.48, 10.074, 12.637], [7.86, 4.992, 8.144], [8.038, 2.604, 7.324], [5.064, 4.979, 11.178], [3.978, 0.631, 5.742], [2.709, 4.539, 6.198], [9.357, 6.148, 10.108], [2.215, 8.548, 9.778], [3.137, 3.019, 6.496], [5.168, 0.045, 8.04], [8.206, 8.943, 8.366], [1.212, 9.735, 9.326], [0.126, 0.5, 6.125], [1.202, 4.577, 5.606], [2.591, 0.856, 7.912], [0.203, 3.083, 12.12], [9.595, 8.329, 7.788], [6.825, 8.054, 6.049], [4.115, 5.452, 12.403], [2.78, 1.459, 6.411], [4.718, 1.18, 10.383], [8.992, 4.563, 5.804], [9.852, 7.621, 10.67], [10.44, 6.802, 5.814], [0.957, 2.227, 14.569], [10.389, 5.257, 6.287], [3.479, 10.016, 16.817], [3.793, 6.082, 8.423], [7.954, 9.884, 12.692], [9.392, 3.64, 9.937], [6.799, 2.369, 17.033], [3.939, 5.173, 5.31], [8.042, 10.459, 7.801], [7.034, 8.044, 7.678], [0.086, 0.824, 7.737], [4.993, 6.322, 7.38], [9.786, 8.22, 6.172], [7.77, 4.099, 6.794], [8.697, 8.653, 9.969], [9.235, 4.966, 9.013], [4.857, 10.261, 9.634], [6.305, 4.276, 6.136], [5.329, 0.082, 6.417], [10.21, 2.456, 10.699], [7.97, 1.132, 6.689], [10.423, 5.112, 7.921], [0.978, 7.733, 10.598], [4.562, 5.305, 15.04], [7.785, 1.844, 18.299], [5.768, 7.206, 23.658], [0.596, 9.35, 15.019], [7.069, 4.256, 19.617], [9.811, 3.478, 20.087], [10.017, 8.754, 17.731], [5.756, 1.089, 12.85], [8.531, 1.955, 21.896], [1.811, 8.952, 23.284], [4.397, 0.203, 22.185], [2.02, 0.623, 19.712], [9.644, 3.705, 22.185], [5.535, 5.572, 19.565], [5.809, 5.45, 21.702], [7.437, 5.775, 14.247], [2.525, 7.062, 15.345], [5.428, 2.427, 17.966], [8.21, 7.201, 23.711], [2.958, 0.203, 23.709], [3.282, 5.453, 21.897], [6.785, 7.146, 19.52], [0.517, 7.205, 23.656], [10.498, 1.299, 17.563], [5.768, 3.702, 23.66], [0.56, 8.951, 21.7], [2.958, 3.702, 23.712], [1.81, 5.452, 23.284], [8.209, 0.202, 23.709], [7.063, 8.952, 23.286], [9.916, 6.948, 15.154], [1.811, 1.951, 23.285], [10.287, 4.086, 16.757], [0.559, 5.453, 21.698], [1.819, 3.049, 18.66], [8.538, 7.67, 18.718], [4.394, 7.328, 20.082], [3.281, 1.954, 21.896], [8.533, 8.952, 21.896], [8.53, 5.454, 21.894], [0.991, 7.782, 16.328], [7.398, 9.407, 18.593], [2.166, 9.185, 17.348], [3.116, 1.107, 17.186], [8.209, 3.704, 23.712], [5.809, 1.945, 21.703], [8.733, 5.091, 15.864], [0.558, 1.944, 21.7], [1.149, 2.724, 16.676], [9.839, 0.121, 20.034], [7.061, 1.951, 23.287], [5.563, 8.94, 19.424], [3.488, 1.816, 19.033], [3.236, 5.685, 16.604], [0.27, 1.838, 19.572], [9.514, 8.643, 14.107], [4.396, 3.704, 22.189], [6.498, 2.481, 19.771], [2.958, 7.202, 23.71], [5.809, 8.951, 21.702], [4.708, 9.37, 17.675], [9.647, 0.204, 22.183], [7.061, 5.453, 23.287], [3.281, 8.953, 21.895], [0.518, 3.705, 23.654], [4.396, 7.205, 22.186], [5.769, 0.204, 23.658], [0.517, 0.203, 23.656], [8.153, 9.367, 15.302], [5.583, 6.237, 13.744], [4.75, 5.666, 17.818], [9.647, 7.204, 22.183], [4.548, 3.488, 20.054], [8.57, 5.201, 12.407], [8.688, 6.141, 17.546], [8.678, 0.038, 17.174], [9.935, 7.282, 20.03], [6.107, 10.244, 14.48], [2.623, 3.897, 16.029], [3.059, 3.917, 13.817], [0.237, 5.22, 19.103], [4.802, 0.382, 19.979], [6.414, 5.907, 11.554], [1.611, 6.384, 17.724], [6.932, 8.292, 11.583], [6.848, 1.109, 16.036], [9.589, 4.157, 14.128], [2.058, 0.209, 13.811], [0.972, 9.162, 19.455], [3.862, 10.075, 15.228]]}, "structure_after_r2SCAN": {"cell_angstrom": [10.5, 10.5, 29.0], "elements": "O O O O Si O O Si O O O Si O O Si O O Si O O O O O O O O O O Si O Si O Si O O Si O Si O O O O Si O Si O O Si O O Si Si Si O O Si O O O O O Si Si O Si Si O Si Si Si O O O O O O O O O O O Hf Hf O Hf Hf O O O O O O O O O O O O O Hf O Hf O Hf O O O Hf O O O O Hf O O O O O Hf O Hf O Hf Hf Hf Hf Hf Hf Hf Hf O O O Hf Hf O O Hf O O O Hf O Hf O Ca O Sm O Sm O Ca Ca O O O Sm O O Ca Sm O", "tags": "101111010100111100110011010010011000100010010101010101110000000101001001112111112221212111222121222222121211122211112212112111112122122222221112111111111111111111", "positions_angstrom": [[1.017, 1.917, 9.92], [8.316, 8.392, 5.466], [3.347, 2.074, 12.615], [3.569, 9.373, 10.246], [4.751, 1.91, 11.826], [9.141, 1.654, 13.577], [6.318, 6.711, 5.288], [10.223, 2.866, 13.695], [1.421, 1.264, 5.542], [5.62, 8.262, 13.445], [6.534, 1.057, 5.966], [5.37, 5.598, 5.979], [6.194, 9.473, 9.993], [4.395, 5.332, 9.722], [9.195, 0.488, 12.416], [9.161, 1.285, 10.984], [9.181, 1.003, 5.608], [1.27, 0.757, 8.838], [7.296, 3.978, 16.35], [5.362, 3.418, 11.38], [0.269, 9.429, 5.742], [5.67, 9.144, 5.774], [9.271, 7.53, 12.18], [2.968, 7.43, 8.855], [2.613, 5.385, 7.582], [10.531, 10.113, 12.579], [7.86, 4.992, 8.144], [8.038, 2.604, 7.324], [5.042, 4.99, 11.19], [3.978, 0.631, 5.742], [2.709, 4.539, 6.198], [9.362, 6.16, 10.1], [2.238, 8.539, 9.777], [3.137, 3.019, 6.496], [5.168, 0.045, 8.04], [8.206, 8.943, 8.366], [1.252, 9.74, 9.331], [0.126, 0.5, 6.125], [1.202, 4.577, 5.606], [2.591, 0.856, 7.912], [0.196, 3.149, 12.107], [9.595, 8.329, 7.788], [6.825, 8.054, 6.049], [4.094, 5.46, 12.413], [2.78, 1.459, 6.411], [4.613, 1.2, 10.34], [8.992, 4.563, 5.804], [9.867, 7.639, 10.671], [10.44, 6.802, 5.814], [1.004, 2.41, 14.579], [10.389, 5.257, 6.287], [3.441, 10.315, 16.858], [3.793, 6.082, 8.423], [8.01, 9.94, 12.737], [9.403, 3.632, 9.898], [6.75, 2.638, 17.044], [3.939, 5.173, 5.31], [8.042, 10.459, 7.801], [7.034, 8.044, 7.678], [0.086, 0.824, 7.737], [4.993, 6.322, 7.38], [9.786, 8.22, 6.172], [7.77, 4.099, 6.794], [8.729, 8.674, 9.952], [9.235, 4.966, 9.013], [4.861, 10.281, 9.633], [6.305, 4.276, 6.136], [5.329, 0.082, 6.417], [10.213, 2.48, 10.705], [7.97, 1.132, 6.689], [10.423, 5.112, 7.921], [1.001, 7.729, 10.588], [4.574, 5.43, 15.064], [7.738, 2.145, 18.31], [5.73, 7.543, 23.695], [0.484, 9.575, 15.064], [7.005, 4.566, 19.636], [9.782, 3.791, 20.112], [10.013, 8.946, 17.739], [5.783, 1.093, 12.73], [8.493, 2.292, 21.932], [1.773, 9.288, 23.321], [4.359, 0.54, 22.222], [2.023, 0.964, 19.777], [9.607, 4.042, 22.222], [5.473, 5.884, 19.6], [5.771, 5.786, 21.739], [7.456, 5.972, 14.209], [2.569, 7.357, 15.374], [5.382, 2.728, 17.971], [8.172, 7.538, 23.747], [2.92, 0.539, 23.746], [3.244, 5.79, 21.934], [6.741, 7.434, 19.536], [0.48, 7.541, 23.693], [10.542, 1.554, 17.615], [5.73, 4.039, 23.697], [0.522, 9.288, 21.736], [2.921, 4.039, 23.749], [1.772, 5.789, 23.321], [8.172, 0.539, 23.745], [7.025, 9.288, 23.322], [9.96, 7.082, 15.163], [1.773, 2.287, 23.321], [10.273, 4.282, 16.724], [0.521, 5.79, 21.735], [1.804, 3.374, 18.68], [8.501, 7.896, 18.722], [4.351, 7.67, 20.103], [3.244, 2.291, 21.933], [8.495, 9.289, 21.932], [8.492, 5.79, 21.931], [0.996, 8.014, 16.369], [7.39, 9.662, 18.626], [2.146, 9.453, 17.348], [3.068, 1.4, 17.219], [8.171, 4.041, 23.749], [5.771, 2.281, 21.739], [8.752, 5.294, 15.888], [0.52, 2.28, 21.737], [1.173, 2.953, 16.717], [9.804, 0.456, 20.06], [7.023, 2.288, 23.323], [5.559, 9.258, 19.466], [3.478, 2.144, 19.077], [3.24, 5.931, 16.595], [0.263, 2.153, 19.624], [9.478, 8.742, 14.149], [4.358, 4.04, 22.225], [6.465, 2.788, 19.798], [2.921, 7.539, 23.747], [5.772, 9.287, 21.739], [4.701, 9.706, 17.695], [9.609, 0.54, 22.22], [7.024, 5.789, 23.323], [3.244, 9.289, 21.932], [0.48, 4.041, 23.691], [4.359, 7.541, 22.222], [5.731, 0.54, 23.695], [0.48, 0.54, 23.693], [8.087, 9.437, 15.33], [5.566, 6.315, 13.736], [4.732, 5.993, 17.826], [9.609, 7.54, 22.22], [4.504, 3.811, 20.073], [8.562, 5.278, 12.419], [8.67, 6.37, 17.539], [8.698, 0.297, 17.171], [9.876, 7.566, 20.064], [6.036, 10.362, 14.554], [2.6, 4.15, 16.029], [3.114, 3.94, 13.884], [0.27, 5.517, 19.202], [4.802, 0.718, 20.0], [6.392, 5.903, 11.557], [1.603, 6.606, 17.718], [6.914, 8.346, 11.621], [6.799, 1.378, 16.039], [9.537, 4.237, 14.114], [2.012, 0.323, 13.826], [0.984, 9.429, 19.502], [3.773, 10.34, 15.258]]}, "notes_on_the_results": {"known_limit": "Where our DFT code holds a lanthanide's 4f shell in the core, it uses pslibrary's PAW files with an added f projector. That projector was set by agreement with VASP, so a repeat in VASP isn't wholly independent. "}, "run_times": ["melt and quench of 2 cells with the learned potential PET-MAD, 64 runs (162 atoms): 2,143 to 5,808 s each on 4 vCPUs (AMD EPYC, Intel Xeon).", "r²SCAN relaxation in our DFT code, 128 runs (162 atoms): 126 to 911 s each on 16 vCPUs (AMD EPYC, Intel Xeon).", "HSE06 single point in our DFT code, 4 runs (162 atoms): 661 to 1,191 s each on 16 vCPUs (AMD EPYC, Intel Xeon)."]}